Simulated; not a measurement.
{"formula": "Pt5Al3", "space_group": "Pbam", "property": "pair of antisites", "of": {"defect": "Al and Pt on each other's sites", "charge": 0}, "method": {"name": "r²SCAN supercell, relaxed in a fixed cell", "program": "dft", "known_error": "It wasn't checked against measurement; in seven tests a larger cell changed it by up to 0.34 eV, and may change it by more where the two atoms aren't neighbours or leave their sites."}, "notes": ["Two nearby atoms of unlike elements, from among Al and Pt, were exchanged in a supercell of 64 atoms that repeats every 9.6 Å, and all atoms were relaxed in the fixed cell.", "An element's sites are numbered in the order in which the structure lists them.", "The values leave out spin–orbit coupling."], "structure": {"cell": {"a": 5.423, "b": 10.798, "c": 3.97}, "sites": [["Pt", "2a", 0, 0, 0], ["Pt", "4g", 0.0692, 0.2686, 0], ["Pt", "4h", 0.2077, 0.6073, 0.5], ["Al", "2c", 0, 0.5, 0], ["Al", "4h", 0.1834, 0.8606, 0.5]], "relaxed_in": "r²SCAN", "starting_structure": "a calculated one from the Materials Project"}, "values": {"energy_to_exchange_two_nearby_atoms_eV": 1.06}, "ground_state": {"method": "r²SCAN", "program": "dft", "energy_above_hull_meV_per_atom": 0, "magnetic_order": "none"}, "notes_on_the_results": {"notes": ["The cheapest pair is Al1–Pt2 (2.53 Å), whose exchange takes 1.06 eV.", "The mean distance to the atoms that were nearest to each site goes from 2.59 to 2.74 Å with Pt on Al1's site and from 2.71 to 2.74 Å with Al on Pt2's site. The only distance that shortens by 0.4 Å or more, to under 3.6 Å, is Pt–Pt, from 4.24 to 3.59 Å.", "A learned potential (PET-OMat) gave DFT its first guesses, and found no other low minimum by pushing the atoms around this pair, leaving aside any in which it goes back. Also relaxed: Al2–Pt2 (2.59 Å), 0.38 eV higher; Al1–Pt3 (2.56 Å), 0.57 eV higher; Al1–Pt1 (2.71 Å), 0.65 eV higher; Al2–Pt2 (2.79 Å), 0.92 eV higher; Al2–Pt3 (2.73 Å), 1.07 eV higher; Al2–Pt3 (2.60 Å), 1.22 eV higher; Al2–Pt1 (2.68 Å), 1.25 eV higher. A further pair was relaxed only with that potential, which puts Al2–Pt3 (2.86 Å) higher, though it can misrank them."]}, "run_times": {"this_property": ["The learned potential PET-OMat, relaxations of a supercell with an antisite pair (64 atoms, 9 defect positions): 25 s on 16 vCPUs (Intel Xeon).", "r²SCAN relaxation in a fixed cell, 9 runs (64 atoms, 16 k-points): from 2.6 min (5 steps) to 16 min (7 steps) on 16 vCPUs, summing to 48 min.", "r²SCAN single point, 18 runs: from 11 s (16 atoms, 720 k-points) to 6.2 min (64 atoms, 180 k-points) on 16 vCPUs, summing to 65 min.", "r²SCAN single point (16 atoms, 64 k-points): 8 s on 4 vCPUs (Intel Xeon).", "Together these used 30 vCPU-hours.", "Its runs, timed or not, include those on the perfect crystal."]}}